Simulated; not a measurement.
{"formula": "Pt15AgZn4", "space_group": "P4/mmm", "property": "Bader charges", "method": {"name": "r²SCAN, with Bader's analysis of the density", "program": "our DFT code", "known_error": "In our tests on over 100 crystals, our DFT code's and VASP's mean charges of an element differed by 0.01 e in the median, and by about 0.3 e at most, in perchlorates, where our DFT code's match a calculation with all the electrons."}, "notes": ["Sites are numbered by element in the order of the structure's list, and are given only where an element's atoms differ by 0.05 e or more.", "A Bader charge is not an oxidation state: in a salt it's usually smaller, and in an alloy it also counts how the atoms share the space.", "Our own script averages the atoms' charges, and gives any maximum of the density on a bond between two like atoms of a non-metal or metalloid to those atoms.", "Electrons between the atoms, as in an electride, count as an atom's unless the density has a maximum there.", "The values leave out spin–orbit coupling."], "structure": {"cell": {"a": 3.914, "c": 19.514}, "sites": [["Pt", "1a", 0, 0, 0], ["Pt", "2e", 0, 0.5, 0.5], ["Pt", "2g", 0, 0, 0.2028], ["Pt", "2g", 0, 0, 0.4005], ["Pt", "4i", 0, 0.5, 0.1045], ["Pt", "4i", 0, 0.5, 0.3016], ["Ag", "1c", 0.5, 0.5, 0], ["Zn", "2h", 0.5, 0.5, 0.2027], ["Zn", "2h", 0.5, 0.5, 0.4013]], "relaxed_in": "r²SCAN", "starting_structure": "a calculated one from the Alexandria database"}, "values": {"mean_charges_e": {"Pt": -0.24, "Ag": 0.35, "Zn": 0.82}, "charges_of_unlike_sites_e": {"Pt1": -0.17, "Pt2": -0.28, "Pt3": -0.24, "Pt4": -0.27, "Pt5": -0.2, "Pt6": -0.27}, "mean_basin_volumes_Å3": {"Pt": 16.5, "Ag": 13.3, "Zn": 9.7}}, "ground_state": {"method": "r²SCAN", "program": "our DFT code", "energy_above_hull_meV_per_atom": 14, "magnetic_order": "none"}, "run_times": {"this_property": ["Our DFT code, r²SCAN single point with Bader charges (20 atoms, 864 k-points): 67 s on 16 vCPUs (Intel Xeon)."]}}